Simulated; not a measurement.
{"property": "segregation of a dopant, solute or vacancy to a planar fault", "host": "Cu", "host_structure": "fcc", "fault": "extrinsic stacking fault on (1 1 1)", "guest": "Al on a site of Cu", "series": ["Guests on sites of Cu at the extrinsic stacking fault on (1 1 1) in fcc Cu"], "definition": "A segregation energy is that of the cell with the guest at a site, less that with it at the reference, 12.4 Å from the fault's middle. A negative one means that the fault binds the guest.", "method": "r²SCAN, with plane waves and PAW, in a fixed periodic cell of 156 sites, in which the faults lie 27 Å apart and the guest 8.8 Å from its images. The learned potential PET-MAD, which knows no charge, relaxed 15 starts, with the guest or its neighbours pushed off each site. r²SCAN relaxed every atom, from each ideal site, keeping each start's symmetry. The plane waves faded out smoothly about a cutoff of 450 eV, with Gaussian smearing of 0.2 eV, and energies are taken to zero width. It was relaxed on 4×4×1 k-points, and its energy is on 7×7×2. The DFT code's search for lower electronic states ran on each final structure, on the coarser mesh, and included magnetic ones. PBEsol and RPBE repeated the main sites as single points on r²SCAN's structures, at 360 and 360 eV. The structures were scaled by 0.997 for PBEsol and 1.027 for RPBE, which brings the pure host to that functional's own volume. There is no spin–orbit coupling, and no vibration or temperature. Neighbours are listed out to 3.08 Å, or to 1.22 times the nearest one's distance if that is more.", "known_errors": "No segregation energy has been checked directly. The changes that they imply in an intrinsic fault's energy missed their check against four measured alloys of Cu and Ag, with 5 to 10% of solute: all fell, as measured, but the median error was 75% (8 mJ/m²), and the three of Cu fell too far. Wider or longer cells, or denser k-meshes, moved the energies of ten substitutional solutes in nonmagnetic elemental metals by 0.005 eV (5%) on average, and at most by 0.02. Larger cells weren't tried in compounds. A search with three times the starts and no symmetry changed one of 13 cases drawn at random, none of them an interstitial, by over 0.01 eV. That was Ni in TiN, by 0.06, which can leave its site in several directions. A metal's expansion is an estimate, corrected by the finer mesh's stress and a guessed stiffness, and can differ by 0.05 Å from its relaxed structure's.", "segregation_energy_on_the_site_nearest_the_fault's_middle_eV": {"r2SCAN": -0.049, "PBEsol": -0.054, "RPBE": -0.032}, "agreement": "The methods agree on the sign. They span 0.022, or 49% of their mean size.", "lowest_site_near_the_fault": {"height_ang": -2.07, "segregation_energy_eV": {"r2SCAN": -0.054, "PBEsol": -0.054, "RPBE": -0.04}}, "sites": [{"height_ang": 0.0, "segregation_energy_eV": {"r2SCAN": -0.049, "PBEsol": -0.054, "RPBE": -0.032}, "r2SCAN": {"without_the_guest": {"stacking": "cubic", "neighbours_ang": "12 Cu at 2.529", "bader_charge_e": 0.0}, "neighbours_ang": "6 Cu at 2.542, 6 Cu at 2.549", "move_off_the_site_ang": 0.0, "bader_charge_e": 1.75, "segregation_on_the_coarser_mesh_eV": -0.015}}, {"height_ang": -2.07, "segregation_energy_eV": {"r2SCAN": -0.054, "PBEsol": -0.054, "RPBE": -0.04}, "r2SCAN": {"without_the_guest": {"stacking": "hexagonal", "neighbours_ang": "12 Cu at 2.530", "bader_charge_e": 0.0}, "neighbours_ang": "6 Cu at 2.542, 6 Cu at 2.547", "move_off_the_site_ang": 0.0, "bader_charge_e": 1.75, "segregation_on_the_coarser_mesh_eV": -0.032}}, {"height_ang": -4.14, "segregation_energy_eV": {"r2SCAN": -0.025}, "r2SCAN": {"without_the_guest": {"stacking": "cubic", "neighbours_ang": "9 Cu at 2.528, 3 Cu at 2.532", "bader_charge_e": 0.0}, "neighbours_ang": "6 Cu at 2.542, 6 Cu at 2.549", "move_off_the_site_ang": 0.01, "bader_charge_e": 1.75, "segregation_on_the_coarser_mesh_eV": -0.017}}, {"height_ang": -10.33, "segregation_energy_eV": {"r2SCAN": 0.0}, "r2SCAN": {"without_the_guest": {"stacking": "cubic", "neighbours_ang": "12 Cu at 2.528", "bader_charge_e": 0.0}, "neighbours_ang": "6 Cu at 2.541, 6 Cu at 2.548", "move_off_the_site_ang": 0.0, "bader_charge_e": 1.76, "segregation_on_the_coarser_mesh_eV": -0.001}}, {"height_ang": -12.39, "role": "the reference", "stands_at_eV": 0.0, "r2SCAN": {"without_the_guest": {"stacking": "cubic", "neighbours_ang": "12 Cu at 2.528", "bader_charge_e": 0.0}, "neighbours_ang": "6 Cu at 2.541, 6 Cu at 2.548", "move_off_the_site_ang": 0.0, "bader_charge_e": 1.75}}], "change_in_the_fault's_energy_for_each_percent_of_those_sites_mJ_per_m2": {"about": "It's an estimate for dilute guests spread at random, with no segregation. One part sums the energies on the 5 atomic planes of Cu nearest the fault, and is uncertain by about 0.7, from the reference alone. The other is from the fault's own stress, as each per cent changes the lattice by +0.077%, taken as alike along all axes.", "r2SCAN": -5.8, "its_parts": {"from_the_sites": -6.0, "from_the_lattice": 0.2}}, "relaxation_volume_at_the_reference_from_the_cell's_pressure_r2SCAN_ang3": 2.6, "clean_fault_r2SCAN": {"energy_mJ_per_m2": 52.7, "expansion_along_the_normal_ang": 0.01, "volume_for_each_site_ang3": 11.43}, "perfect_crystal_r2SCAN": {"space_group": "Fm-3m (225)", "unstrained_cell_to_which_the_indices_refer": {"a_ang": 3.576, "b_ang": 3.576, "c_ang": 3.576, "alpha": 90.0, "beta": 90.0, "gamma": 90.0}, "bulk_modulus_at_fixed_shape_and_sites_GPa": 162}, "structures_r2SCAN": {"about": "The atoms are those nearest the guest, in Å from it, with z along the fault's normal.", "cell_ang": [[7.585, -4.379, 0.0], [0.0, 8.759, 0.0], [0.0, 0.0, 26.848]], "at_a_height_of_0.0_ang": ["Al 0.000 0.000 0.000", "Cu 1.271 2.201 0.000", "Cu 2.542 0.000 0.000", "Cu -1.271 -2.201 0.000", "Cu 1.271 -2.201 0.000", "Cu -2.542 0.000 0.000", "Cu -1.271 2.201 0.000", "Cu -1.273 -0.735 -2.082", "Cu 0.000 1.470 -2.082", "Cu -1.273 0.735 2.082", "Cu 1.273 -0.735 -2.082", "Cu 0.000 -1.470 2.082", "Cu 1.273 0.735 2.082", "Cu -2.527 -1.459 2.075", "Cu 2.527 1.459 -2.075", "Cu 2.527 -1.459 2.075", "Cu 0.000 -2.918 -2.075", "Cu 0.000 2.918 2.075", "Cu -2.527 1.459 -2.075", "Cu 0.000 0.000 -4.146", "Cu 0.000 0.000 4.146", "Cu 3.793 2.190 0.000", "Cu 0.000 4.379 0.000", "Cu 3.793 -2.190 0.000", "Cu -1.263 3.656 -2.072", "Cu -2.534 2.922 2.072", "Cu 2.534 -2.922 -2.072", "Cu 1.263 -3.656 2.072"], "at_the_reference": ["Al 0.000 0.000 0.000", "Cu 1.271 2.201 0.000", "Cu 2.541 0.000 0.000", "Cu -1.271 -2.201 0.000", "Cu 1.271 -2.201 0.000", "Cu -2.541 0.000 0.000", "Cu -1.271 2.201 0.000", "Cu 1.272 0.735 -2.082", "Cu -1.272 -0.735 2.082", "Cu 1.272 -0.735 2.082", "Cu 0.000 -1.469 -2.082", "Cu 0.000 1.469 2.082", "Cu -1.272 0.735 -2.082", "Cu -2.528 -1.459 -2.072", "Cu 2.528 -1.459 -2.072", "Cu 0.000 2.919 -2.072", "Cu 2.528 1.459 2.073", "Cu 0.000 -2.919 2.073", "Cu -2.528 1.459 2.073", "Cu 3.793 2.190 0.000", "Cu 0.000 -4.379 0.000", "Cu -3.793 2.190 0.000", "Cu 2.534 -2.922 2.070", "Cu 1.263 -3.655 -2.069", "Cu -1.263 3.655 2.070", "Cu -2.534 2.922 -2.069", "Cu 1.263 0.729 4.142", "Cu 0.000 -1.459 4.142", "Cu -1.263 0.729 4.142", "Cu -1.263 -0.729 -4.143"]}, "run_times": ["r²SCAN relaxation of the perfect crystal, in the DFT code (1 atoms): 12 s on 8 vCPUs (AMD EPYC).", "r²SCAN relaxation of a fault, with single points of it and of the perfect crystal, in the DFT code (13 atoms): 270 s on 16 vCPUs (AMD EPYC).", "a search of a guest's sites and forms on the learned potential PET-MAD (156 atoms): 69 s on 16 vCPUs (AMD EPYC).", "r²SCAN runs of the wide cell without a guest, in the DFT code, 2 runs (156 atoms): 173 to 492 s each on 16 vCPUs (AMD EPYC 9755, Intel Xeon).", "r²SCAN relaxation and single point of a guest at one site, in the DFT code, 5 runs (156 atoms): 859 to 2,961 s each on 16 vCPUs (AMD EPYC, AMD EPYC 9R45, Intel Xeon).", "PBEsol search for the perfect crystal's volume, in the DFT code (1 atoms): 4 s on 8 vCPUs (AMD EPYC).", "PBEsol single points on r²SCAN's structures, in the DFT code, 3 runs (156 atoms): 489 to 1,215 s each on 16 vCPUs (Intel Xeon).", "RPBE search for the perfect crystal's volume, in the DFT code (1 atoms): 6 s on 8 vCPUs (AMD EPYC).", "RPBE single points on r²SCAN's structures, in the DFT code, 3 runs (156 atoms): 465 to 1,198 s each on 16 vCPUs (AMD EPYC, AMD EPYC 9755, Intel Xeon)."]}